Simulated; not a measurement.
{"material": "LaCu₂ on Ge(110)", "family": "metallic compounds on silicon and germanium", "design": {"semiconductor": "Ge", "face": "(110)", "contact": "LaCu2"}, "name": "LaCu₂ on Ge(110)", "semiconductor": "Ge", "semiconductor_face": "(110)", "contact": "LaCu2", "contact_structure": "relaxed from COD 1524225", "contact_space_group": "P6/mmm", "spin": "none, so any magnetic order is left out", "terminating_element": null, "segregated_element": null, "method": "Periodic cells of alternating semiconductor and contact, each with two interfaces and its own orientation of the contact, which takes the strain. The learned potential PET-MAD chose each cell's endings and arrangement. Our DFT code then relaxed all but the semiconductor's middle in r²SCAN (PAW, 480 eV). A barrier joins r²SCAN's Fermi level to the bulk's HSE06 band edges through the electrostatic potential in that middle, with spin–orbit coupling in the valence edge. It and the interface energy are means of the cell's two interfaces. The interface energy is against the bulk semiconductor and the strained contact, whose strain energy is the learned potential's, at the chemical potentials given, which are in the middle of any range that is left free, and against the pure element for any added atoms. That with no reservoir has each cell at the potentials that favour it least, of those that the two crystals allow. A relaxation has settled once its forces are under 0.12 eV/Å and the next step promises under 0.03 eV, or once they are under 0.35 eV/Å and two steps have gained under 0.03 eV.", "check_against_measurements": {"summary": "This method failed its comparison with measurements on such contacts. Against published barriers of 12 compound contacts on Si and Ge, half of them sputtered nitrides and most with one reading, it was 0.30 eV off (root mean square). The difference between two contacts was 0.36 eV off, which is worse than the 0.26 eV of predicting none, and had the right sign in only 7 of 18 pairs that differ by 0.2 eV or more. Three of the nitrides, including the worst miss, had an amorphous layer at the interface, which the calculation lacks, but it fails without them too. SiGe and interface energies are unchecked. So these values are this method's, and aren't known to be a real contact's.", "properties": {}}, "known_limit": "In the comparison with measurements, six of the seven contacts on Ge whose electron barriers were calculated under 0.35 eV measure 0.49 to 0.60 eV. So a low calculated electron barrier on Ge, or a high one for holes, is probably not a real contact's.", "notes": ["every interface is clean and at 0 K; the search lets the outer 3 to 4 Å of each crystal mix, which for a reactive metal can take up most or all of the contact, as that may be only 11 Å thick", "the search is short and can miss the lowest arrangement, and the barriers have no image lowering or band bending", "the k-mesh is shifted to leave out the zone's centre, so states at a band's very edge aren't sampled; a negative barrier means that the Fermi level lies in the band, and its size is rough", "VASP supplied the band edges' small steps from the k-mesh to the true extrema, and the spin–orbit shift"], "caution": "Some of these results are doubtful; see the notes after them.", "electron_barrier_eV": 0.56, "hole_barrier_eV": 0.09, "hse06_band_gap_eV": 0.65, "interface_energy_J_per_m2": -1.1, "interface_energy_with_no_reservoir_J_per_m2": -0.89, "values_are": "means over the cells", "cells_without_a_result": 0, "barrier_standard_error_eV": 0.07, "barrier_standard_error_is": "from the 0.14 eV by which such a contact's cells usually scatter", "chemical_potentials_against_the_elements_eV": {"Ge": 0.0, "La": -0.3, "Cu": -0.15}, "cells": [{"contact_face": "(10-11)", "contact_strains_percent": [3.6, -4.8], "area_angstrom2": 68.3, "formula": "Cu30Ge82La22", "electron_barrier_eV": 0.61, "hole_barrier_eV": 0.04, "interface_energy_J_per_m2": -1.19, "rough_electron_barriers_at_the_semiconductors_upper_and_lower_faces_from_the_field_in_its_middle_eV": [0.87, 0.36], "depth_of_the_deepest_atom_whose_bonding_differs_from_the_bulks_angstrom": 4.1, "k_mesh": [6, 2, 1], "largest_force_eV_per_angstrom": 0.081, "relaxation_settled": true, "thickest_mixed_layer_angstrom": 6.0, "contact_atoms": 52, "contact_atoms_over_3.6_angstrom_from_the_semiconductors": 21, "structure_from_the_learned_potential": {"lattice_angstrom": [[0.0, 5.676, 0.0], [-12.04, 0.0, 0.0], [2.387, -1.097, 43.009]], "species": ["Cu", "Cu", "Cu", "La", "La", "La", "Cu", "Cu", "Cu", "Ge", "Ge", "Ge", "Ge", "Cu", "Ge", "Cu", "La", "La", "Ge", "Ge", "Ge", "La", "Ge", "La", "Ge", "Ge", "Ge", "Cu", "La", "Ge", "Ge", "Ge", "Ge", "Ge", "Ge", "Ge", "Ge", "Ge", "Ge", "Ge", "Ge", "Ge", "Ge", "Ge", "Ge", "Ge", "Ge", "Ge", "Ge", "Ge", "Ge", "Ge", "Ge", "Ge", "Ge", "Ge", "Ge", "Ge", "Ge", "Ge", "Ge", "Ge", "Ge", "Ge", "Ge", "Ge", "Ge", "Ge", "Ge", "Ge", "Ge", "Ge", "Ge", "Ge", "Ge", "Ge", "Ge", "Ge", "Ge", "Ge", "Ge", "Ge", "Ge", "Ge", "Ge", "Ge", "Ge", "Ge", "Ge", "La", "La", "Ge", "Ge", "Ge", "Ge", "Ge", "Ge", "Cu", "La", "Ge", "Ge", "La", "La", "Ge", "Cu", "Ge", "Cu", "Cu", "Cu", "Cu", "La", "La", "La", "Cu", "Cu", "Cu", "Cu", "Cu", "Cu", "La", "La", "La", "Cu", "Cu", "Cu", "Cu", "Cu", "Cu", "La", "La", "La", "Cu", "Cu", "Cu"], "cartesian_positions_angstrom": [[-6.945, 4.453, -19.589], [-10.746, 2.288, -19.56], [-2.79, 5.872, -19.278], [-9.57, 5.683, -17.836], [-5.622, 1.46, -18.231], [-1.506, 3.047, -18.349], [-4.561, 4.223, -18.793], [-0.234, 0.308, -19.178], [-8.459, 2.796, -18.489], [-10.604, 2.878, -17.252], [-6.693, 4.093, -17.224], [-1.469, 5.821, -17.034], [-6.901, 0.331, -15.671], [-11.92, 4.404, -15.899], [-3.094, 1.602, -15.716], [-11.752, 1.435, -15.737], [-4.014, 4.444, -15.726], [-8.55, 2.914, -14.972], [-1.346, 2.971, -14.523], [-10.498, 5.484, -14.323], [-8.102, 5.716, -13.516], [-1.399, 5.787, -13.096], [-11.08, 2.015, -13.308], [-5.226, 1.52, -13.113], [-7.016, 3.902, -11.964], [-2.279, 3.0, -12.075], [-4.347, 4.391, -12.334], [-8.266, 1.764, -11.839], [-10.12, 4.217, -11.447], [-0.133, 0.113, -10.129], [-7.75, 5.537, -9.979], [-9.954, 1.405, -10.091], [-2.105, 1.537, -10.047], [-4.07, 0.024, -10.155], [-6.03, 1.587, -10.128], [-12.039, 4.312, -8.108], [-10.025, 2.812, -8.057], [-8.005, 4.2, -7.958], [-4.041, 4.307, -8.075], [-2.029, 2.898, -8.013], [-5.996, 2.822, -8.015], [-2.007, 1.419, -6.02], [-10.033, 1.419, -6.02], [-6.02, 1.419, -6.02], [0.0, 0.0, -6.02], [-8.027, 0.0, -6.02], [-4.013, 0.0, -6.02], [0.0, 4.257, -4.013], [-8.027, 4.257, -4.013], [-4.013, 4.257, -4.013], [-10.033, 2.838, -4.013], [-6.02, 2.838, -4.013], [-2.007, 2.838, -4.013], [-10.033, 1.419, -2.007], [-6.02, 1.419, -2.007], [-2.007, 1.419, -2.007], [-8.027, 0.0, -2.007], [-4.013, 0.0, -2.007], [0.0, 0.0, -2.007], [-8.027, 4.257, 0.0], [-4.013, 4.257, 0.0], [0.0, 4.257, 0.0], [-6.02, 2.838, 0.0], [-2.007, 2.838, 0.0], [-10.033, 2.838, 0.0], [-6.02, 1.419, 2.007], [-2.007, 1.419, 2.007], [-10.033, 1.419, 2.007], [-4.013, 0.0, 2.007], [0.0, 0.0, 2.007], [-8.027, 0.0, 2.007], [-4.013, 4.257, 4.013], [0.0, 4.257, 4.013], [-8.027, 4.257, 4.013], [-2.007, 2.838, 4.013], [-10.033, 2.838, 4.013], [-6.02, 2.838, 4.013], [-2.007, 1.419, 6.02], [-10.033, 1.419, 6.02], [-6.02, 1.419, 6.02], [0.0, 0.0, 6.02], [-8.027, 0.0, 6.02], [-4.013, 0.0, 6.02], [-2.036, 2.846, 7.99], [-8.108, 4.288, 8.162], [-3.967, 4.304, 8.022], [-5.995, 2.883, 8.05], [-10.161, 2.821, 8.071], [-0.066, 4.392, 8.14], [-8.162, 1.214, 9.823], [-0.376, 1.375, 10.041], [-3.504, 5.528, 10.144], [-5.094, 1.964, 10.298], [-1.31, 4.297, 11.061], [-9.99, 3.018, 11.409], [-5.73, 5.189, 11.279], [-10.37, 5.452, 11.712], [-6.45, 1.639, 12.339], [-3.716, 3.233, 12.634], [-0.981, 0.121, 13.095], [-8.913, 1.552, 13.202], [-7.802, 4.409, 13.434], [-11.851, 2.862, 13.843], [-5.1, 0.278, 14.007], [-10.687, -0.044, 14.134], [-2.874, 0.979, 14.816], [-6.721, 2.019, 14.692], [-9.927, 4.075, 15.951], [-1.877, 2.511, 16.498], [-5.999, 0.47, 16.462], [-4.599, 3.49, 16.262], [-0.651, 5.314, 16.468], [-8.898, 1.161, 16.435], [-7.463, 3.938, 16.569], [-11.572, 2.585, 17.21], [-3.621, 0.729, 17.325], [-10.744, 0.619, 18.58], [-6.589, 2.224, 18.258], [-2.648, 4.241, 18.416], [-1.527, 1.602, 19.427], [-9.385, 3.554, 19.088], [-5.56, -0.403, 19.393], [-0.235, 4.356, 19.346], [-8.335, 0.734, 19.499], [-4.297, 2.448, 19.278], [-11.798, 3.241, 21.672], [-7.896, 5.175, 21.734], [-3.769, 1.536, 21.752], [-2.54, 4.369, 21.484], [-10.7, 0.421, 21.407], [-6.584, 2.46, 21.466], [-1.35, 1.428, 22.586], [-9.371, 3.168, 22.252], [-5.544, 5.574, 22.704]]}, "structure_relaxed_in_r2scan": {"lattice_angstrom": [[0.0, 5.676, 0.0], [-12.04, 0.0, 0.0], [2.333, -1.112, 43.158]], "species": ["Cu", "Cu", "Cu", "La", "La", "La", "Cu", "Cu", "Cu", "Ge", "Ge", "Ge", "Ge", "Cu", "Ge", "Cu", "La", "La", "Ge", "Ge", "Ge", "La", "Ge", "La", "Ge", "Ge", "Ge", "Cu", "La", "Ge", "Ge", "Ge", "Ge", "Ge", "Ge", "Ge", "Ge", "Ge", "Ge", "Ge", "Ge", "Ge", "Ge", "Ge", "Ge", "Ge", "Ge", "Ge", "Ge", "Ge", "Ge", "Ge", "Ge", "Ge", "Ge", "Ge", "Ge", "Ge", "Ge", "Ge", "Ge", "Ge", "Ge", "Ge", "Ge", "Ge", "Ge", "Ge", "Ge", "Ge", "Ge", "Ge", "Ge", "Ge", "Ge", "Ge", "Ge", "Ge", "Ge", "Ge", "Ge", "Ge", "Ge", "Ge", "Ge", "Ge", "Ge", "Ge", "Ge", "La", "La", "Ge", "Ge", "Ge", "Ge", "Ge", "Ge", "Cu", "La", "Ge", "Ge", "La", "La", "Ge", "Cu", "Ge", "Cu", "Cu", "Cu", "Cu", "La", "La", "La", "Cu", "Cu", "Cu", "Cu", "Cu", "Cu", "La", "La", "La", "Cu", "Cu", "Cu", "Cu", "Cu", "Cu", "La", "La", "La", "Cu", "Cu", "Cu"], "cartesian_positions_angstrom": [[-6.863, 4.418, -19.621], [-10.723, 2.274, -19.701], [-2.726, 5.83, -19.31], [-9.462, 5.655, -18.012], [-5.501, 1.495, -18.175], [-1.511, 3.064, -18.362], [-4.528, 4.253, -18.734], [-0.246, 0.376, -19.052], [-8.398, 2.763, -18.587], [-10.58, 2.818, -17.388], [-6.706, 4.098, -17.223], [-1.463, 5.713, -16.913], [-6.987, 0.398, -15.754], [-11.679, 4.324, -15.859], [-3.006, 1.609, -15.766], [-11.629, 1.292, -15.876], [-4.088, 4.453, -15.647], [-8.56, 2.994, -15.057], [-1.538, 3.147, -14.467], [-10.681, 5.595, -14.094], [-8.194, 5.828, -13.544], [-1.454, 5.879, -13.028], [-11.29, 2.507, -13.722], [-5.275, 1.54, -13.16], [-7.079, 4.063, -12.025], [-2.39, 3.051, -12.008], [-4.414, 4.445, -12.21], [-8.105, 1.874, -11.864], [-10.168, 4.145, -11.416], [-0.117, 0.109, -10.146], [-7.77, 5.514, -9.915], [-9.844, 1.34, -10.13], [-2.107, 1.542, -10.022], [-4.119, 0.06, -10.064], [-6.084, 1.588, -10.146], [-12.031, 4.315, -8.111], [-10.02, 2.769, -8.078], [-8.012, 4.163, -7.93], [-4.047, 4.286, -8.043], [-2.02, 2.903, -7.997], [-6.007, 2.804, -8.02], [-2.007, 1.419, -6.02], [-10.033, 1.419, -6.02], [-6.02, 1.419, -6.02], [0.0, 0.0, -6.02], [-8.027, 0.0, -6.02], [-4.013, 0.0, -6.02], [0.0, 4.257, -4.013], [-8.027, 4.257, -4.013], [-4.013, 4.257, -4.013], [-10.033, 2.838, -4.013], [-6.02, 2.838, -4.013], [-2.007, 2.838, -4.013], [-10.033, 1.419, -2.007], [-6.02, 1.419, -2.007], [-2.007, 1.419, -2.007], [-8.027, 0.0, -2.007], [-4.013, 0.0, -2.007], [0.0, 0.0, -2.007], [-8.027, 4.257, 0.0], [-4.013, 4.257, 0.0], [0.0, 4.257, 0.0], [-6.02, 2.838, 0.0], [-2.007, 2.838, 0.0], [-10.033, 2.838, 0.0], [-6.02, 1.419, 2.007], [-2.007, 1.419, 2.007], [-10.033, 1.419, 2.007], [-4.013, 0.0, 2.007], [0.0, 0.0, 2.007], [-8.027, 0.0, 2.007], [-4.013, 4.257, 4.013], [0.0, 4.257, 4.013], [-8.027, 4.257, 4.013], [-2.007, 2.838, 4.013], [-10.033, 2.838, 4.013], [-6.02, 2.838, 4.013], [-2.007, 1.419, 6.02], [-10.033, 1.419, 6.02], [-6.02, 1.419, 6.02], [0.0, 0.0, 6.02], [-8.027, 0.0, 6.02], [-4.013, 0.0, 6.02], [-2.005, 2.835, 7.989], [-8.108, 4.308, 8.189], [-3.949, 4.261, 7.977], [-5.987, 2.895, 8.033], [-10.151, 2.834, 8.072], [-0.046, 4.432, 8.173], [-8.137, 1.248, 9.804], [-0.298, 1.534, 10.07], [-3.6, 5.528, 10.079], [-5.087, 1.975, 10.311], [-1.385, 4.473, 11.025], [-10.006, 3.081, 11.46], [-5.804, 5.183, 11.175], [-10.323, 5.516, 11.706], [-6.387, 1.591, 12.417], [-3.745, 3.331, 12.615], [-1.005, 0.19, 13.117], [-8.877, 1.587, 13.117], [-7.782, 4.445, 13.496], [-11.928, 2.933, 13.874], [-5.013, 0.315, 14.109], [-10.641, -0.022, 14.13], [-2.77, 1.19, 14.806], [-6.722, 2.018, 14.746], [-9.892, 4.066, 15.97], [-1.844, 2.562, 16.624], [-6.005, 0.442, 16.493], [-4.603, 3.439, 16.216], [-0.61, 5.361, 16.444], [-8.954, 1.171, 16.454], [-7.472, 3.904, 16.606], [-11.545, 2.595, 17.253], [-3.55, 0.681, 17.254], [-10.741, 0.636, 18.648], [-6.579, 2.192, 18.265], [-2.611, 4.22, 18.424], [-1.53, 1.52, 19.451], [-9.31, 3.573, 19.13], [-5.46, -0.435, 19.363], [-0.248, 4.337, 19.391], [-8.314, 0.755, 19.514], [-4.284, 2.419, 19.249], [-11.748, 3.186, 21.69], [-7.795, 5.188, 21.698], [-3.729, 1.527, 21.776], [-2.518, 4.345, 21.632], [-10.699, 0.37, 21.505], [-6.549, 2.413, 21.513], [-1.375, 1.518, 22.674], [-9.367, 3.28, 22.379], [-5.473, 5.518, 22.695]]}}, {"contact_face": "(10-11)", "contact_strains_percent": [4.1, -5.2], "area_angstrom2": 91.1, "formula": "Cu40Ge111La28", "electron_barrier_eV": 0.52, "hole_barrier_eV": 0.13, "interface_energy_J_per_m2": -1.13, "depth_of_the_deepest_atom_whose_bonding_differs_from_the_bulks_angstrom": 6.0, "k_mesh": [4, 2, 1], "largest_force_eV_per_angstrom": 0.094, "relaxation_settled": true, "thickest_mixed_layer_angstrom": 6.5, "contact_atoms": 68, "contact_atoms_over_3.6_angstrom_from_the_semiconductors": 28, "structure_from_the_learned_potential": {"lattice_angstrom": [[-8.027, 0.0, 0.0], [-4.013, -11.351, 0.0], [-1.269, -0.933, 43.332]], "species": ["Cu", "Cu", "Cu", "Cu", "La", "La", "La", "La", "Cu", "Cu", "Cu", "Cu", "Cu", "Ge", "Cu", "Ge", "Ge", "Ge", "Ge", "Ge", "Cu", "La", "Ge", "La", "La", "La", "La", "Ge", "La", "Ge", "Cu", "Ge", "Ge", "Ge", "Ge", "Ge", "Ge", "Ge", "Ge", "Ge", "Ge", "Ge", "Ge", "Ge", "Ge", "Ge", "Ge", "Ge", "Ge", "Ge", "Ge", "Ge", "Ge", "Ge", "Ge", "Ge", "Ge", "Ge", "Ge", "Ge", "Ge", "Ge", "Ge", "Ge", "Ge", "Ge", "Ge", "Ge", "Ge", "Ge", "Ge", "Ge", "Ge", "Ge", "Ge", "Ge", "Ge", "Ge", "Ge", "Ge", "Ge", "Ge", "Ge", "Ge", "Ge", "Ge", "Ge", "Ge", "Ge", "Ge", "Ge", "Ge", "Ge", "Ge", "Ge", "Ge", "Ge", "Ge", "Ge", "Ge", "Ge", "Ge", "Ge", "Ge", "Ge", "Ge", "Ge", "Ge", "Ge", "Ge", "Ge", "Ge", "Ge", "Ge", "Cu", "Ge", "Ge", "Ge", "Ge", "Ge", "La", "Ge", "Ge", "Ge", "Ge", "La", "La", "La", "Ge", "Cu", "Ge", "Cu", "Ge", "La", "La", "Ge", "Cu", "Ge", "Ge", "Ge", "Ge", "Ge", "Ge", "Cu", "Cu", "Cu", "Cu", "La", "La", "La", "La", "Cu", "Cu", "Cu", "Cu", "Cu", "Cu", "Cu", "Cu", "La", "La", "La", "La", "Cu", "Cu", "Cu", "Cu", "Cu", "Cu", "Cu", "Cu", "La", "La", "La", "La", "Cu", "Cu", "Cu", "Cu"], "cartesian_positions_angstrom": [[-3.955, -7.302, -19.437], [-9.128, -4.19, -19.049], [-6.162, -1.335, -18.937], [-7.24, -9.856, -18.932], [-7.143, -6.591, -18.802], [-3.907, -3.83, -18.466], [-1.053, -0.863, -18.244], [-10.128, -9.419, -18.16], [-7.1, -3.456, -18.158], [-4.166, -0.555, -17.916], [-10.116, -6.252, -18.071], [-5.202, -8.925, -17.93], [-4.413, -6.69, -17.194], [-5.897, -2.105, -16.527], [-6.959, -10.32, -16.484], [-6.048, -4.872, -16.537], [-3.153, -1.746, -16.096], [-8.769, -7.01, -16.156], [-4.484, -10.15, -15.95], [-2.874, -5.804, -15.631], [-2.951, -8.271, -15.428], [-8.602, -3.823, -15.236], [-8.634, -9.25, -15.046], [-6.049, -7.416, -14.846], [-6.244, -0.199, -14.185], [-4.427, -3.785, -14.144], [-2.262, 0.008, -13.708], [-3.995, -9.262, -13.426], [-9.867, -6.86, -12.783], [-7.057, -5.252, -12.779], [-8.494, -9.397, -12.512], [-2.106, -3.122, -12.217], [-8.22, -1.496, -12.134], [-4.863, -6.482, -12.146], [-4.216, -1.572, -12.013], [-6.196, -8.626, -12.008], [-6.339, -2.971, -11.812], [-9.901, -9.8, -10.428], [-11.92, -11.338, -10.17], [-8.069, -5.706, -10.198], [-4.015, -0.065, -10.044], [-2.071, -4.272, -10.043], [-5.95, -10.016, -10.014], [-4.162, -5.61, -9.939], [-6.17, -4.204, -9.726], [-10.003, -8.596, -8.165], [-8.041, -7.101, -8.101], [-8.031, -1.331, -8.069], [-1.992, -2.824, -8.04], [-6.032, -8.538, -8.039], [-4.002, -1.413, -8.0], [-4.0, -7.153, -8.032], [-6.05, -2.718, -7.871], [-10.033, -9.932, -6.02], [-6.02, -9.932, -6.02], [-6.02, -4.257, -6.02], [-2.007, -4.257, -6.02], [-8.027, -5.676, -6.02], [-4.013, -5.676, -6.02], [-8.027, -11.351, -6.02], [-4.013, -11.351, -6.02], [-8.027, -7.095, -4.013], [-4.013, -7.095, -4.013], [-4.013, -1.419, -4.013], [-8.027, -1.419, -4.013], [-6.02, -2.838, -4.013], [-2.007, -2.838, -4.013], [-6.02, -8.514, -4.013], [-10.033, -8.514, -4.013], [-6.02, -4.257, -2.007], [-2.007, -4.257, -2.007], [-6.02, -9.932, -2.007], [-10.033, -9.932, -2.007], [-8.027, -11.351, -2.007], [-4.013, -11.351, -2.007], [-4.013, -5.676, -2.007], [-8.027, -5.676, -2.007], [-4.013, -1.419, 0.0], [-8.027, -1.419, 0.0], [-4.013, -7.095, 0.0], [-8.027, -7.095, 0.0], [-6.02, -8.514, 0.0], [-10.033, -8.514, 0.0], [-2.007, -2.838, 0.0], [-6.02, -2.838, 0.0], [-6.02, -9.932, 2.007], [-10.033, -9.932, 2.007], [-2.007, -4.257, 2.007], [-6.02, -4.257, 2.007], [-4.013, -5.676, 2.007], [-8.027, -5.676, 2.007], [-4.013, -11.351, 2.007], [-8.027, -11.351, 2.007], [-4.013, -7.095, 4.013], [-8.027, -7.095, 4.013], [-8.027, -1.419, 4.013], [-4.013, -1.419, 4.013], [-2.007, -2.838, 4.013], [-6.02, -2.838, 4.013], [-10.033, -8.514, 4.013], [-6.02, -8.514, 4.013], [-2.007, -4.257, 6.02], [-6.02, -4.257, 6.02], [-10.033, -9.932, 6.02], [-6.02, -9.932, 6.02], [-4.013, -11.351, 6.02], [-8.027, -11.351, 6.02], [-8.027, -5.676, 6.02], [-4.013, -5.676, 6.02], [-3.888, -7.042, 8.022], [-7.979, -7.184, 7.954], [-9.999, -8.568, 8.057], [-7.983, -1.524, 8.069], [-5.875, -3.019, 8.194], [-5.841, -11.149, 8.695], [-3.964, -1.214, 8.203], [-5.986, -8.707, 8.255], [-2.781, -4.99, 9.402], [-8.411, -5.567, 9.737], [-2.099, -2.921, 8.121], [-5.696, -6.45, 10.382], [-3.962, -11.274, 10.268], [-5.31, -0.55, 10.354], [-10.087, -9.478, 10.362], [-4.102, -4.136, 11.364], [-7.32, -2.963, 10.922], [-6.99, -10.03, 11.286], [-9.737, -6.512, 12.201], [-2.128, -3.046, 12.438], [-4.599, -1.871, 12.178], [-4.672, -8.153, 12.888], [-0.982, -0.814, 12.309], [-6.873, -6.99, 13.283], [-10.619, -10.489, 13.4], [-4.894, -4.757, 14.138], [-8.215, -4.585, 14.18], [-2.951, -1.13, 13.771], [-7.564, -2.07, 13.946], [-5.769, -10.412, 14.085], [-3.131, -7.323, 14.658], [-5.19, -1.655, 14.633], [-7.991, -8.878, 14.496], [-2.017, -2.872, 15.202], [-7.06, -6.157, 15.824], [-10.018, -8.924, 16.056], [-0.9, -0.671, 15.691], [-4.13, -3.073, 16.484], [-5.098, -8.581, 16.47], [-9.976, -5.6, 16.758], [-3.858, 0.112, 16.639], [-7.102, -2.916, 16.868], [-5.012, -5.358, 17.084], [-7.978, -8.102, 17.068], [-10.957, -11.061, 16.903], [-2.024, -2.209, 17.539], [-6.92, -9.431, 18.921], [-5.794, -1.003, 18.811], [-8.921, -3.735, 19.114], [-3.862, -6.716, 18.839], [-9.901, -9.208, 19.286], [-0.662, -0.445, 19.457], [-3.843, -3.495, 19.532], [-6.805, -6.302, 19.301], [-3.639, -0.359, 19.74], [-6.756, -3.002, 19.972], [-9.743, -5.965, 19.8], [-4.806, -8.728, 19.889], [-8.599, -7.429, 21.451], [-3.812, -9.976, 21.882], [-2.583, -1.598, 21.672], [-5.656, -4.422, 21.719], [-3.503, -6.899, 22.0], [-6.718, -9.917, 22.05], [-5.623, -1.181, 22.168], [-8.599, -4.048, 22.11], [-9.617, -9.439, 22.594], [-0.514, -0.845, 22.743], [-3.522, -3.629, 22.65], [-6.469, -6.636, 22.386]]}, "structure_relaxed_in_r2scan": {"lattice_angstrom": [[-8.027, 0.0, 0.0], [-4.013, -11.351, 0.0], [-1.308, -0.955, 43.405]], "species": ["Cu", "Cu", "Cu", "Cu", "La", "La", "La", "La", "Cu", "Cu", "Cu", "Cu", "Cu", "Ge", "Cu", "Ge", "Ge", "Ge", "Ge", "Ge", "Cu", "La", "Ge", "La", "La", "La", "La", "Ge", "La", "Ge", "Cu", "Ge", "Ge", "Ge", "Ge", "Ge", "Ge", "Ge", "Ge", "Ge", "Ge", "Ge", "Ge", "Ge", "Ge", "Ge", "Ge", "Ge", "Ge", "Ge", "Ge", "Ge", "Ge", "Ge", "Ge", "Ge", "Ge", "Ge", "Ge", "Ge", "Ge", "Ge", "Ge", "Ge", "Ge", "Ge", "Ge", "Ge", "Ge", "Ge", "Ge", "Ge", "Ge", "Ge", "Ge", "Ge", "Ge", "Ge", "Ge", "Ge", "Ge", "Ge", "Ge", "Ge", "Ge", "Ge", "Ge", "Ge", "Ge", "Ge", "Ge", "Ge", "Ge", "Ge", "Ge", "Ge", "Ge", "Ge", "Ge", "Ge", "Ge", "Ge", "Ge", "Ge", "Ge", "Ge", "Ge", "Ge", "Ge", "Ge", "Ge", "Ge", "Ge", "Ge", "Cu", "Ge", "Ge", "Ge", "Ge", "Ge", "La", "Ge", "Ge", "Ge", "Ge", "La", "La", "La", "Ge", "Cu", "Ge", "Cu", "Ge", "La", "La", "Ge", "Cu", "Ge", "Ge", "Ge", "Ge", "Ge", "Ge", "Cu", "Cu", "Cu", "Cu", "La", "La", "La", "La", "Cu", "Cu", "Cu", "Cu", "Cu", "Cu", "Cu", "Cu", "La", "La", "La", "La", "Cu", "Cu", "Cu", "Cu", "Cu", "Cu", "Cu", "Cu", "La", "La", "La", "La", "Cu", "Cu", "Cu", "Cu"], "cartesian_positions_angstrom": [[-4.003, -7.212, -19.38], [-9.123, -4.196, -19.075], [-6.165, -1.332, -18.902], [-7.154, -9.868, -18.969], [-7.099, -6.644, -18.858], [-3.936, -3.889, -18.509], [-1.028, -0.886, -18.257], [-10.067, -9.442, -18.157], [-7.082, -3.467, -18.176], [-4.154, -0.537, -17.886], [-10.107, -6.276, -18.068], [-5.169, -8.869, -17.864], [-4.443, -6.614, -17.12], [-5.81, -2.141, -16.536], [-6.951, -10.269, -16.498], [-6.143, -4.895, -16.524], [-3.106, -1.811, -16.129], [-8.731, -6.995, -16.17], [-4.482, -10.207, -15.958], [-2.801, -5.775, -15.637], [-3.017, -8.25, -15.506], [-8.605, -3.733, -15.127], [-8.659, -9.229, -15.057], [-6.05, -7.448, -14.839], [-6.241, -0.235, -14.203], [-4.438, -3.815, -14.168], [-2.244, -0.021, -13.761], [-4.006, -9.287, -13.472], [-9.898, -6.958, -12.862], [-7.056, -5.291, -12.67], [-8.457, -9.413, -12.567], [-2.13, -3.091, -12.177], [-8.217, -1.492, -12.108], [-4.854, -6.466, -12.153], [-4.229, -1.526, -12.035], [-6.174, -8.64, -12.048], [-6.334, -2.974, -11.796], [-9.891, -9.788, -10.426], [-11.914, -11.324, -10.146], [-8.057, -5.678, -10.158], [-4.038, -0.07, -10.025], [-2.08, -4.268, -10.025], [-5.963, -10.023, -10.028], [-4.174, -5.614, -9.928], [-6.163, -4.188, -9.701], [-10.022, -8.599, -8.159], [-8.057, -7.119, -8.09], [-8.039, -1.329, -8.061], [-1.99, -2.826, -8.024], [-6.045, -8.54, -8.043], [-3.995, -1.417, -7.988], [-4.011, -7.154, -8.026], [-6.051, -2.705, -7.855], [-10.033, -9.932, -6.02], [-6.02, -9.932, -6.02], [-6.02, -4.257, -6.02], [-2.007, -4.257, -6.02], [-8.027, -5.676, -6.02], [-4.013, -5.676, -6.02], [-8.027, -11.351, -6.02], [-4.013, -11.351, -6.02], [-8.027, -7.095, -4.013], [-4.013, -7.095, -4.013], [-4.013, -1.419, -4.013], [-8.027, -1.419, -4.013], [-6.02, -2.838, -4.013], [-2.007, -2.838, -4.013], [-6.02, -8.514, -4.013], [-10.033, -8.514, -4.013], [-6.02, -4.257, -2.007], [-2.007, -4.257, -2.007], [-6.02, -9.932, -2.007], [-10.033, -9.932, -2.007], [-8.027, -11.351, -2.007], [-4.013, -11.351, -2.007], [-4.013, -5.676, -2.007], [-8.027, -5.676, -2.007], [-4.013, -1.419, 0.0], [-8.027, -1.419, 0.0], [-4.013, -7.095, 0.0], [-8.027, -7.095, 0.0], [-6.02, -8.514, 0.0], [-10.033, -8.514, 0.0], [-2.007, -2.838, 0.0], [-6.02, -2.838, 0.0], [-6.02, -9.932, 2.007], [-10.033, -9.932, 2.007], [-2.007, -4.257, 2.007], [-6.02, -4.257, 2.007], [-4.013, -5.676, 2.007], [-8.027, -5.676, 2.007], [-4.013, -11.351, 2.007], [-8.027, -11.351, 2.007], [-4.013, -7.095, 4.013], [-8.027, -7.095, 4.013], [-8.027, -1.419, 4.013], [-4.013, -1.419, 4.013], [-2.007, -2.838, 4.013], [-6.02, -2.838, 4.013], [-10.033, -8.514, 4.013], [-6.02, -8.514, 4.013], [-2.007, -4.257, 6.02], [-6.02, -4.257, 6.02], [-10.033, -9.932, 6.02], [-6.02, -9.932, 6.02], [-4.013, -11.351, 6.02], [-8.027, -11.351, 6.02], [-8.027, -5.676, 6.02], [-4.013, -5.676, 6.02], [-3.905, -7.051, 8.016], [-7.995, -7.169, 7.948], [-10.006, -8.556, 8.05], [-7.985, -1.543, 8.074], [-5.895, -3.073, 8.2], [-5.786, -11.139, 8.628], [-4.019, -1.207, 8.222], [-6.003, -8.706, 8.28], [-2.837, -4.968, 9.383], [-8.421, -5.434, 9.619], [-2.142, -2.919, 8.106], [-5.736, -6.432, 10.389], [-3.947, -11.291, 10.279], [-5.322, -0.518, 10.359], [-10.114, -9.457, 10.358], [-4.13, -4.114, 11.357], [-7.318, -2.972, 10.975], [-6.95, -10.08, 11.266], [-9.756, -6.428, 12.141], [-2.153, -2.994, 12.353], [-4.577, -1.815, 12.191], [-4.655, -8.145, 12.874], [-0.939, -0.792, 12.352], [-6.882, -6.948, 13.221], [-10.611, -10.463, 13.41], [-4.866, -4.689, 14.162], [-8.155, -4.617, 14.187], [-2.935, -1.124, 13.788], [-7.522, -2.09, 13.933], [-5.758, -10.392, 14.099], [-3.128, -7.296, 14.642], [-5.183, -1.597, 14.674], [-7.927, -8.794, 14.548], [-2.045, -2.93, 15.153], [-7.035, -6.178, 15.791], [-9.984, -8.918, 16.035], [-0.897, -0.698, 15.665], [-4.154, -3.03, 16.513], [-5.024, -8.623, 16.538], [-9.982, -5.573, 16.782], [-3.817, 0.165, 16.665], [-7.127, -2.933, 16.868], [-5.01, -5.358, 17.129], [-7.928, -8.099, 17.077], [-10.932, -11.06, 16.88], [-2.001, -2.26, 17.5], [-6.903, -9.425, 18.955], [-5.787, -1.02, 18.803], [-8.923, -3.749, 19.138], [-3.853, -6.713, 18.884], [-9.872, -9.229, 19.304], [-0.704, -0.479, 19.434], [-3.861, -3.491, 19.532], [-6.809, -6.325, 19.326], [-3.677, -0.337, 19.814], [-6.766, -3.009, 19.986], [-9.739, -5.971, 19.83], [-4.764, -8.759, 19.878], [-8.614, -7.447, 21.475], [-3.764, -10.062, 21.826], [-2.605, -1.594, 21.732], [-5.667, -4.434, 21.747], [-3.514, -6.924, 22.05], [-6.664, -9.913, 22.09], [-5.63, -1.203, 22.238], [-8.611, -4.043, 22.148], [-9.611, -9.495, 22.614], [-0.513, -0.863, 22.809], [-3.549, -3.646, 22.694], [-6.482, -6.634, 22.411]]}}, {"contact_face": "(10-10)", "contact_strains_percent": [-2.1, -6.7], "area_angstrom2": 91.1, "formula": "Cu36Ge105La25", "electron_barrier_eV": 0.55, "hole_barrier_eV": 0.1, "interface_energy_J_per_m2": -1.16, "rough_electron_barriers_at_the_semiconductors_upper_and_lower_faces_from_the_field_in_its_middle_eV": [0.46, 0.65], "depth_of_the_deepest_atom_whose_bonding_differs_from_the_bulks_angstrom": 6.0, "k_mesh": [4, 2, 1], "largest_force_eV_per_angstrom": 0.069, "relaxation_settled": true, "thickest_mixed_layer_angstrom": 8.9, "contact_atoms": 61, "contact_atoms_over_3.6_angstrom_from_the_semiconductors": 13, "structure_from_the_learned_potential": {"lattice_angstrom": [[8.027, 0.0, 0.0], [0.0, 11.351, 0.0], [-2.352, 0.44, 40.301]], "species": ["Cu", "Cu", "Cu", "Cu", "Ge", "Ge", "Cu", "Cu", "Cu", "Cu", "Ge", "Cu", "Cu", "Cu", "La", "La", "Ge", "Ge", "La", "La", "La", "La", "Ge", "Ge", "Ge", "Ge", "Ge", "Ge", "Ge", "Ge", "Ge", "Ge", "Ge", "Ge", "Ge", "Ge", "Ge", "Ge", "Ge", "Ge", "Ge", "Ge", "Ge", "Ge", "Ge", "Ge", "Ge", "Ge", "Ge", "Ge", "Ge", "Ge", "Ge", "Ge", "Ge", "Ge", "Ge", "Ge", "Ge", "Ge", "Ge", "Ge", "Ge", "Ge", "Ge", "Ge", "Ge", "Ge", "Ge", "Ge", "Ge", "Ge", "Ge", "Ge", "Ge", "Ge", "Ge", "Ge", "Ge", "Ge", "Ge", "Ge", "Ge", "Ge", "Ge", "Ge", "Ge", "Ge", "Ge", "Ge", "Ge", "Ge", "Ge", "Ge", "Ge", "Ge", "Ge", "Ge", "Ge", "Ge", "Ge", "Ge", "Ge", "Cu", "Ge", "Ge", "Ge", "Ge", "La", "Ge", "Ge", "Ge", "La", "Ge", "Ge", "Ge", "Ge", "Ge", "Ge", "La", "Ge", "La", "Ge", "Cu", "Cu", "Cu", "La", "La", "Cu", "La", "Ge", "Cu", "Cu", "Cu", "Cu", "Ge", "Ge", "Ge", "Cu", "Cu", "Cu", "Cu", "La", "La", "La", "La", "La", "La", "Cu", "Cu", "Cu", "Cu", "Cu", "Cu", "Cu", "Cu", "Cu", "Cu", "Cu", "Cu", "La", "La", "La", "La", "La", "La"], "cartesian_positions_angstrom": [[2.019, 2.495, -16.922], [6.007, 2.503, -16.915], [6.041, 6.84, -16.583], [1.993, 6.836, -16.619], [2.006, 0.04, -16.042], [6.02, 0.05, -16.02], [5.942, 4.583, -15.651], [2.089, 4.586, -15.67], [2.008, 8.948, -15.149], [6.018, 8.952, -15.147], [8.038, 6.097, -15.365], [4.011, 6.265, -15.329], [8.029, 10.616, -14.997], [4.008, 10.623, -14.961], [8.029, 2.466, -14.611], [4.011, 2.386, -14.582], [4.012, 8.38, -13.947], [8.028, 8.372, -13.961], [2.016, 6.182, -12.988], [6.022, 6.187, -12.989], [6.019, 10.397, -12.447], [2.015, 10.382, -12.437], [6.029, 2.535, -12.071], [2.004, 2.532, -12.069], [4.019, 4.061, -11.944], [8.031, 4.062, -11.916], [2.012, 7.374, -10.224], [6.019, 7.382, -10.228], [8.03, 11.183, -10.123], [4.021, 11.188, -10.118], [4.02, 5.794, -10.081], [8.024, 5.803, -10.074], [6.031, 1.313, -9.938], [2.009, 1.309, -9.93], [4.009, 4.306, -8.081], [8.031, 4.301, -8.077], [2.003, 8.502, -8.031], [6.026, 8.51, -8.035], [8.034, 9.929, -8.019], [4.009, 9.92, -8.017], [2.01, 2.851, -8.026], [6.017, 2.856, -8.032], [6.02, 7.095, -6.02], [6.02, 1.419, -6.02], [2.007, 7.095, -6.02], [2.007, 1.419, -6.02], [0.0, 0.0, -6.02], [0.0, 5.676, -6.02], [4.013, 0.0, -6.02], [4.013, 5.676, -6.02], [0.0, 9.932, -4.013], [0.0, 4.257, -4.013], [4.013, 9.932, -4.013], [4.013, 4.257, -4.013], [2.007, 2.838, -4.013], [2.007, 8.514, -4.013], [6.02, 2.838, -4.013], [6.02, 8.514, -4.013], [2.007, 1.419, -2.007], [2.007, 7.095, -2.007], [6.02, 1.419, -2.007], [6.02, 7.095, -2.007], [4.013, 5.676, -2.007], [4.013, 0.0, -2.007], [0.0, 5.676, -2.007], [0.0, 0.0, -2.007], [4.013, 4.257, 0.0], [4.013, 9.932, 0.0], [0.0, 4.257, 0.0], [0.0, 9.932, 0.0], [6.02, 8.514, 0.0], [6.02, 2.838, 0.0], [2.007, 8.514, 0.0], [2.007, 2.838, 0.0], [6.02, 7.095, 2.007], [6.02, 1.419, 2.007], [2.007, 7.095, 2.007], [2.007, 1.419, 2.007], [0.0, 0.0, 2.007], [0.0, 5.676, 2.007], [4.013, 0.0, 2.007], [4.013, 5.676, 2.007], [0.0, 9.932, 4.013], [0.0, 4.257, 4.013], [4.013, 9.932, 4.013], [4.013, 4.257, 4.013], [2.007, 2.838, 4.013], [2.007, 8.514, 4.013], [6.02, 2.838, 4.013], [6.02, 8.514, 4.013], [2.007, 1.419, 6.02], [2.007, 7.095, 6.02], [6.02, 1.419, 6.02], [6.02, 7.095, 6.02], [4.013, 5.676, 6.02], [4.013, 0.0, 6.02], [0.0, 5.676, 6.02], [0.0, 0.0, 6.02], [6.564, 9.132, 7.43], [2.392, 8.518, 8.198], [1.815, 2.888, 8.001], [4.406, 10.098, 8.073], [5.882, 2.677, 8.057], [1.276, 0.447, 8.251], [-0.183, 4.394, 8.231], [4.182, 5.303, 10.167], [3.934, 4.172, 8.002], [0.327, 9.797, 9.02], [7.379, 6.621, 10.547], [5.139, 0.636, 9.603], [2.479, 7.226, 10.282], [2.848, 1.254, 10.164], [-0.173, 1.903, 10.43], [2.948, 3.346, 11.52], [6.043, 4.106, 11.774], [-0.106, 9.836, 11.522], [6.258, 8.333, 12.907], [3.636, 8.968, 11.813], [4.664, 3.292, 13.714], [3.04, 5.976, 12.98], [2.204, 11.166, 12.162], [5.207, 11.508, 12.815], [0.56, 4.32, 12.468], [0.039, 0.376, 13.014], [4.113, 8.789, 14.162], [5.612, 1.998, 15.566], [6.762, 5.786, 14.667], [1.974, 2.124, 14.5], [-0.877, 2.614, 13.568], [1.206, 9.143, 14.357], [1.492, 6.499, 16.265], [3.831, 4.491, 15.733], [6.157, 9.38, 15.235], [3.718, 11.02, 15.38], [-0.343, 3.357, 15.953], [-0.495, 0.28, 15.378], [3.906, 6.966, 15.662], [5.67, 3.936, 17.214], [5.664, -0.138, 16.871], [1.616, -0.051, 16.716], [1.703, 4.059, 17.06], [5.755, 7.354, 17.143], [3.644, 5.809, 18.672], [-0.272, 5.712, 18.747], [3.58, 9.26, 17.69], [-0.253, 9.197, 17.872], [3.637, 1.755, 18.185], [-0.357, 1.665, 18.311], [1.674, 3.567, 19.581], [5.658, 3.529, 19.632], [1.703, 8.289, 19.991], [5.65, 8.146, 19.758], [1.686, -0.504, 19.342], [5.647, -0.601, 19.32], [3.657, 3.321, 20.941], [-0.339, 3.334, 20.945], [3.688, 7.564, 21.234], [-0.352, 7.632, 21.18], [3.664, -1.312, 20.575], [-0.344, -1.164, 20.627], [5.661, 5.247, 22.191], [1.674, 5.265, 22.285], [5.673, 9.256, 22.756], [1.659, 9.294, 22.818], [5.669, 1.175, 21.842], [1.674, 1.179, 21.86]]}, "structure_relaxed_in_r2scan": {"lattice_angstrom": [[8.027, 0.0, 0.0], [0.0, 11.351, 0.0], [-2.273, 0.408, 40.39]], "species": ["Cu", "Cu", "Cu", "Cu", "Ge", "Ge", "Cu", "Cu", "Cu", "Cu", "Ge", "Cu", "Cu", "Cu", "La", "La", "Ge", "Ge", "La", "La", "La", "La", "Ge", "Ge", "Ge", "Ge", "Ge", "Ge", "Ge", "Ge", "Ge", "Ge", "Ge", "Ge", "Ge", "Ge", "Ge", "Ge", "Ge", "Ge", "Ge", "Ge", "Ge", "Ge", "Ge", "Ge", "Ge", "Ge", "Ge", "Ge", "Ge", "Ge", "Ge", "Ge", "Ge", "Ge", "Ge", "Ge", "Ge", "Ge", "Ge", "Ge", "Ge", "Ge", "Ge", "Ge", "Ge", "Ge", "Ge", "Ge", "Ge", "Ge", "Ge", "Ge", "Ge", "Ge", "Ge", "Ge", "Ge", "Ge", "Ge", "Ge", "Ge", "Ge", "Ge", "Ge", "Ge", "Ge", "Ge", "Ge", "Ge", "Ge", "Ge", "Ge", "Ge", "Ge", "Ge", "Ge", "Ge", "Ge", "Ge", "Ge", "Ge", "Cu", "Ge", "Ge", "Ge", "Ge", "La", "Ge", "Ge", "Ge", "La", "Ge", "Ge", "Ge", "Ge", "Ge", "Ge", "La", "Ge", "La", "Ge", "Cu", "Cu", "Cu", "La", "La", "Cu", "La", "Ge", "Cu", "Cu", "Cu", "Cu", "Ge", "Ge", "Ge", "Cu", "Cu", "Cu", "Cu", "La", "La", "La", "La", "La", "La", "Cu", "Cu", "Cu", "Cu", "Cu", "Cu", "Cu", "Cu", "Cu", "Cu", "Cu", "Cu", "La", "La", "La", "La", "La", "La"], "cartesian_positions_angstrom": [[2.022, 2.562, -16.935], [5.989, 2.572, -16.942], [6.071, 6.86, -16.66], [1.981, 6.856, -16.663], [2.011, 0.191, -15.942], [6.022, 0.191, -15.926], [5.972, 4.633, -15.689], [2.07, 4.63, -15.7], [2.014, 8.989, -15.138], [6.028, 8.987, -15.14], [8.035, 6.183, -15.362], [4.02, 6.307, -15.367], [8.035, 10.571, -15.139], [4.015, 10.61, -15.033], [8.029, 2.468, -14.59], [4.02, 2.426, -14.58], [4.019, 8.376, -13.965], [8.034, 8.388, -13.96], [2.015, 6.14, -12.984], [6.021, 6.142, -12.986], [6.012, 10.357, -12.419], [2.02, 10.35, -12.404], [6.028, 2.546, -12.059], [2.004, 2.54, -12.058], [4.015, 4.076, -11.926], [8.031, 4.077, -11.907], [2.01, 7.383, -10.23], [6.022, 7.384, -10.233], [8.027, 11.204, -10.116], [4.017, 11.214, -10.109], [4.016, 5.806, -10.043], [8.029, 5.804, -10.041], [6.025, 1.332, -9.924], [2.006, 1.329, -9.922], [4.014, 4.297, -8.07], [8.028, 4.3, -8.067], [2.007, 8.503, -8.029], [6.022, 8.501, -8.03], [8.027, 9.924, -8.022], [4.015, 9.922, -8.022], [2.007, 2.865, -8.012], [6.022, 2.864, -8.013], [6.02, 7.095, -6.02], [6.02, 1.419, -6.02], [2.007, 7.095, -6.02], [2.007, 1.419, -6.02], [0.0, 0.0, -6.02], [0.0, 5.676, -6.02], [4.013, 0.0, -6.02], [4.013, 5.676, -6.02], [0.0, 9.932, -4.013], [0.0, 4.257, -4.013], [4.013, 9.932, -4.013], [4.013, 4.257, -4.013], [2.007, 2.838, -4.013], [2.007, 8.514, -4.013], [6.02, 2.838, -4.013], [6.02, 8.514, -4.013], [2.007, 1.419, -2.007], [2.007, 7.095, -2.007], [6.02, 1.419, -2.007], [6.02, 7.095, -2.007], [4.013, 5.676, -2.007], [4.013, 0.0, -2.007], [0.0, 5.676, -2.007], [0.0, 0.0, -2.007], [4.013, 4.257, 0.0], [4.013, 9.932, 0.0], [0.0, 4.257, 0.0], [0.0, 9.932, 0.0], [6.02, 8.514, 0.0], [6.02, 2.838, 0.0], [2.007, 8.514, 0.0], [2.007, 2.838, 0.0], [6.02, 7.095, 2.007], [6.02, 1.419, 2.007], [2.007, 7.095, 2.007], [2.007, 1.419, 2.007], [0.0, 0.0, 2.007], [0.0, 5.676, 2.007], [4.013, 0.0, 2.007], [4.013, 5.676, 2.007], [0.0, 9.932, 4.013], [0.0, 4.257, 4.013], [4.013, 9.932, 4.013], [4.013, 4.257, 4.013], [2.007, 2.838, 4.013], [2.007, 8.514, 4.013], [6.02, 2.838, 4.013], [6.02, 8.514, 4.013], [2.007, 1.419, 6.02], [2.007, 7.095, 6.02], [6.02, 1.419, 6.02], [6.02, 7.095, 6.02], [4.013, 5.676, 6.02], [4.013, 0.0, 6.02], [0.0, 5.676, 6.02], [0.0, 0.0, 6.02], [6.574, 9.176, 7.386], [2.402, 8.512, 8.198], [1.775, 2.92, 7.988], [4.41, 10.107, 8.076], [5.829, 2.695, 8.047], [1.257, 0.46, 8.229], [-0.243, 4.411, 8.241], [4.13, 5.325, 10.168], [3.897, 4.197, 8.012], [0.325, 9.791, 9.0], [7.374, 6.55, 10.648], [5.05, 0.653, 9.596], [2.397, 7.232, 10.271], [2.749, 1.303, 10.14], [-0.252, 1.905, 10.446], [2.893, 3.366, 11.522], [6.004, 4.098, 11.836], [-0.309, 9.938, 11.449], [6.667, 8.375, 13.082], [3.415, 8.998, 11.785], [4.71, 3.326, 13.864], [3.092, 6.018, 13.005], [2.084, 11.097, 12.082], [5.141, 11.434, 12.779], [0.587, 4.259, 12.491], [0.011, 0.323, 13.078], [4.37, 8.736, 13.976], [5.535, 1.84, 15.592], [6.896, 5.753, 14.696], [2.011, 2.111, 14.45], [-0.912, 2.532, 13.586], [1.424, 9.188, 14.472], [1.67, 6.366, 16.149], [3.789, 4.62, 15.733], [6.236, 9.427, 15.316], [3.892, 11.026, 15.477], [-0.394, 3.112, 15.953], [-0.446, 0.337, 15.427], [4.033, 7.117, 15.677], [5.663, 3.957, 17.151], [5.795, -0.17, 17.004], [1.711, -0.061, 16.766], [1.655, 3.995, 17.01], [5.863, 7.274, 17.232], [3.661, 5.804, 18.628], [-0.187, 5.661, 18.696], [3.76, 9.279, 17.829], [-0.141, 9.196, 17.964], [3.697, 1.766, 18.198], [-0.318, 1.68, 18.417], [1.743, 3.574, 19.579], [5.689, 3.595, 19.622], [1.791, 8.373, 20.086], [5.788, 7.907, 19.777], [1.758, -0.429, 19.385], [5.754, -0.588, 19.498], [3.704, 3.36, 20.99], [-0.283, 3.376, 20.996], [3.796, 7.615, 21.217], [-0.242, 7.604, 21.21], [3.687, -1.14, 20.688], [-0.192, -1.076, 20.722], [5.757, 5.256, 22.244], [1.749, 5.258, 22.334], [5.779, 9.228, 22.735], [1.757, 9.203, 22.918], [5.724, 1.264, 21.98], [1.731, 1.208, 21.956]]}}, {"contact_face": "(10-11)", "contact_strains_percent": [1.6, -2.9], "area_angstrom2": 91.1, "formula": "Cu40Ge109La28", "electron_barrier_eV": 0.55, "hole_barrier_eV": 0.1, "interface_energy_J_per_m2": -0.91, "depth_of_the_deepest_atom_whose_bonding_differs_from_the_bulks_angstrom": 3.9, "k_mesh": [6, 2, 1], "largest_force_eV_per_angstrom": 0.076, "relaxation_settled": true, "thickest_mixed_layer_angstrom": 5.1, "contact_atoms": 68, "contact_atoms_over_3.6_angstrom_from_the_semiconductors": 31, "structure_from_the_learned_potential": {"lattice_angstrom": [[0.0, 5.676, 0.0], [-16.053, 0.0, 0.0], [3.957, 2.53, 42.915]], "species": ["Cu", "Cu", "Cu", "Cu", "La", "La", "La", "La", "Cu", "Cu", "Cu", "Cu", "Cu", "Ge", "Ge", "La", "Cu", "La", "La", "Ge", "La", "Ge", "Cu", "Ge", "Cu", "Ge", "La", "Ge", "Ge", "La", "Ge", "Ge", "Ge", "Ge", "Ge", "Ge", "Ge", "Ge", "Ge", "Ge", "Ge", "Ge", "Ge", "Ge", "Ge", "Ge", "Ge", "Ge", "Ge", "Ge", "Ge", "Ge", "Ge", "Ge", "Ge", "Ge", "Ge", "Ge", "Ge", "Ge", "Ge", "Ge", "Ge", "Ge", "Ge", "Ge", "Ge", "Ge", "Ge", "Ge", "Ge", "Ge", "Ge", "Ge", "Ge", "Ge", "Ge", "Ge", "Ge", "Ge", "Ge", "Ge", "Ge", "Ge", "Ge", "Ge", "Ge", "Ge", "Ge", "Ge", "Ge", "Ge", "Ge", "Ge", "Ge", "Ge", "Ge", "Ge", "Ge", "Ge", "Ge", "Ge", "Ge", "Ge", "Ge", "Ge", "Ge", "Ge", "Ge", "Ge", "Ge", "Ge", "Ge", "Ge", "Ge", "Ge", "Ge", "Ge", "Ge", "Ge", "Ge", "La", "La", "Ge", "Ge", "La", "Ge", "La", "La", "Ge", "La", "Ge", "Ge", "Cu", "Ge", "Ge", "Ge", "Cu", "Cu", "Cu", "Cu", "Cu", "Cu", "Ge", "Cu", "La", "La", "La", "La", "Cu", "Cu", "Cu", "Cu", "Cu", "Cu", "Cu", "Cu", "La", "La", "La", "La", "Cu", "Cu", "Cu", "Cu", "Cu", "Cu", "Cu", "Cu", "La", "La", "La", "La", "Cu", "Cu", "Cu", "Cu"], "cartesian_positions_angstrom": [[-7.71, 5.003, -16.596], [-3.625, 0.8, -16.53], [-11.82, 3.645, -16.419], [-15.776, 2.314, -16.446], [-14.506, 5.14, -16.382], [-6.526, 2.137, -16.208], [-2.394, 3.553, -16.04], [-10.584, 0.796, -15.967], [-5.358, 4.985, -15.729], [-1.349, 0.644, -15.65], [-9.489, 3.556, -15.546], [-13.646, 2.288, -15.351], [-15.658, 3.513, -14.212], [-12.85, 0.472, -13.952], [-4.748, 3.476, -13.945], [-7.588, 4.872, -13.537], [-8.979, 2.199, -13.492], [-3.596, 0.603, -13.245], [-12.053, 3.335, -13.029], [-6.48, 1.928, -13.047], [-15.941, 0.885, -12.946], [-1.704, 3.642, -12.867], [-10.682, 0.623, -12.627], [-15.082, 3.796, -11.737], [-13.379, 5.672, -11.609], [-9.598, 4.373, -11.467], [-4.536, 3.152, -10.829], [-7.32, 4.633, -10.406], [-11.471, 1.779, -10.387], [-8.314, 1.713, -10.375], [-1.897, 1.337, -10.3], [-14.07, 1.956, -10.268], [-11.609, 5.003, -10.189], [-15.792, 5.642, -10.023], [-4.182, 0.284, -9.98], [-1.994, 2.805, -8.189], [-6.028, 2.653, -8.128], [-10.107, 2.712, -8.079], [-8.012, 4.191, -8.051], [-4.05, 4.301, -8.032], [-0.0, 4.281, -7.998], [-14.058, 2.892, -7.983], [-11.998, 4.2, -7.929], [-14.047, 1.419, -6.02], [-10.033, 1.419, -6.02], [-6.02, 1.419, -6.02], [-2.007, 1.419, -6.02], [-12.04, 0.0, -6.02], [-8.027, 0.0, -6.02], [-4.013, 0.0, -6.02], [0.0, 0.0, -6.02], [-12.04, 4.257, -4.013], [-8.027, 4.257, -4.013], [-4.013, 4.257, -4.013], [0.0, 4.257, -4.013], [-10.033, 2.838, -4.013], [-6.02, 2.838, -4.013], [-2.007, 2.838, -4.013], [-14.047, 2.838, -4.013], [-10.033, 1.419, -2.007], [-6.02, 1.419, -2.007], [-2.007, 1.419, -2.007], [-14.047, 1.419, -2.007], [-8.027, 0.0, -2.007], [-4.013, 0.0, -2.007], [0.0, 0.0, -2.007], [-12.04, 0.0, -2.007], [-8.027, 4.257, 0.0], [-4.013, 4.257, 0.0], [0.0, 4.257, 0.0], [-12.04, 4.257, 0.0], [-6.02, 2.838, 0.0], [-2.007, 2.838, 0.0], [-14.047, 2.838, 0.0], [-10.033, 2.838, 0.0], [-6.02, 1.419, 2.007], [-2.007, 1.419, 2.007], [-14.047, 1.419, 2.007], [-10.033, 1.419, 2.007], [-4.013, 0.0, 2.007], [0.0, 0.0, 2.007], [-12.04, 0.0, 2.007], [-8.027, 0.0, 2.007], [-4.013, 4.257, 4.013], [0.0, 4.257, 4.013], [-12.04, 4.257, 4.013], [-8.027, 4.257, 4.013], [-2.007, 2.838, 4.013], [-14.047, 2.838, 4.013], [-10.033, 2.838, 4.013], [-6.02, 2.838, 4.013], [-2.007, 1.419, 6.02], [-14.047, 1.419, 6.02], [-10.033, 1.419, 6.02], [-6.02, 1.419, 6.02], [0.0, 0.0, 6.02], [-12.04, 0.0, 6.02], [-8.027, 0.0, 6.02], [-4.013, 0.0, 6.02], [-0.026, 4.14, 7.932], [-5.974, 2.888, 7.964], [-3.968, 4.243, 7.997], [-7.991, 4.276, 8.004], [-10.056, 2.904, 8.018], [-14.045, 2.801, 8.087], [-12.068, 4.326, 8.118], [-2.018, 2.709, 8.149], [-7.934, 0.239, 9.824], [-16.014, 5.306, 10.008], [-10.004, 1.497, 10.021], [-4.188, 5.542, 10.073], [-5.924, 1.717, 10.088], [-14.194, 1.282, 10.075], [-1.954, 1.097, 10.198], [-12.07, 0.028, 10.228], [-5.265, 3.864, 11.78], [-7.61, 4.782, 11.927], [-9.171, 2.778, 11.996], [-13.138, 4.197, 12.03], [-1.364, 1.7, 12.551], [-14.823, 1.832, 12.513], [-0.274, 4.464, 12.894], [-4.296, 1.227, 12.911], [-11.361, 2.826, 13.095], [-7.453, 1.373, 13.31], [-10.397, 5.733, 13.473], [-13.695, 5.684, 14.005], [-6.679, 4.131, 14.822], [-13.542, 2.72, 15.317], [-10.703, 3.413, 15.48], [-1.3, 1.312, 15.588], [-8.137, 1.348, 15.758], [-4.027, 2.664, 15.793], [-12.189, 5.463, 15.974], [-4.347, 0.08, 16.033], [-0.179, 4.059, 16.072], [-9.164, 4.918, 16.59], [-14.536, 5.627, 16.695], [-10.452, 1.391, 16.699], [-2.432, 4.209, 16.801], [-6.058, 1.922, 16.877], [-4.677, 4.057, 17.869], [-8.438, 2.737, 17.85], [-12.71, 1.24, 18.003], [-0.618, 5.477, 18.167], [-11.378, 4.051, 18.612], [-7.323, 5.604, 18.827], [-3.495, 1.278, 18.816], [-15.503, 2.642, 18.824], [-10.193, 1.251, 19.1], [-14.358, 5.451, 19.13], [-2.394, 4.087, 19.216], [-6.275, 2.749, 19.183], [-1.677, 2.575, 21.03], [-13.686, 3.929, 20.941], [-5.687, 1.229, 21.09], [-9.676, 5.444, 20.997], [-4.527, 3.969, 21.43], [-0.512, 5.325, 21.402], [-8.515, 2.557, 21.33], [-12.52, 1.013, 21.298], [-3.388, 1.079, 21.998], [-15.387, 2.423, 21.904], [-7.385, 5.346, 21.974], [-11.363, 3.837, 21.828], [-2.662, 5.021, 23.64], [-14.678, 0.746, 23.618], [-6.689, 3.588, 23.636], [-10.648, 2.102, 23.476], [-5.584, 0.689, 24.23], [-1.47, 2.126, 24.136], [-9.534, 4.935, 24.149], [-13.519, 3.52, 24.08], [-4.383, 3.45, 24.51], [-0.31, 4.905, 24.552], [-8.34, 2.021, 24.5], [-12.365, 0.606, 24.478]]}, "structure_relaxed_in_r2scan": {"lattice_angstrom": [[0.0, 5.676, 0.0], [-16.053, 0.0, 0.0], [3.956, 2.531, 43.079]], "species": ["Cu", "Cu", "Cu", "Cu", "La", "La", "La", "La", "Cu", "Cu", "Cu", "Cu", "Cu", "Ge", "Ge", "La", "Cu", "La", "La", "Ge", "La", "Ge", "Cu", "Ge", "Cu", "Ge", "La", "Ge", "Ge", "La", "Ge", "Ge", "Ge", "Ge", "Ge", "Ge", "Ge", "Ge", "Ge", "Ge", "Ge", "Ge", "Ge", "Ge", "Ge", "Ge", "Ge", "Ge", "Ge", "Ge", "Ge", "Ge", "Ge", "Ge", "Ge", "Ge", "Ge", "Ge", "Ge", "Ge", "Ge", "Ge", "Ge", "Ge", "Ge", "Ge", "Ge", "Ge", "Ge", "Ge", "Ge", "Ge", "Ge", "Ge", "Ge", "Ge", "Ge", "Ge", "Ge", "Ge", "Ge", "Ge", "Ge", "Ge", "Ge", "Ge", "Ge", "Ge", "Ge", "Ge", "Ge", "Ge", "Ge", "Ge", "Ge", "Ge", "Ge", "Ge", "Ge", "Ge", "Ge", "Ge", "Ge", "Ge", "Ge", "Ge", "Ge", "Ge", "Ge", "Ge", "Ge", "Ge", "Ge", "Ge", "Ge", "Ge", "Ge", "Ge", "Ge", "Ge", "Ge", "La", "La", "Ge", "Ge", "La", "Ge", "La", "La", "Ge", "La", "Ge", "Ge", "Cu", "Ge", "Ge", "Ge", "Cu", "Cu", "Cu", "Cu", "Cu", "Cu", "Ge", "Cu", "La", "La", "La", "La", "Cu", "Cu", "Cu", "Cu", "Cu", "Cu", "Cu", "Cu", "La", "La", "La", "La", "Cu", "Cu", "Cu", "Cu", "Cu", "Cu", "Cu", "Cu", "La", "La", "La", "La", "Cu", "Cu", "Cu", "Cu"], "cartesian_positions_angstrom": [[-7.73, 4.99, -16.668], [-3.61, 0.752, -16.592], [-11.87, 3.609, -16.513], [-15.775, 2.316, -16.49], [-14.549, 5.137, -16.386], [-6.556, 2.111, -16.234], [-2.395, 3.5, -15.962], [-10.622, 0.754, -16.062], [-5.386, 4.955, -15.766], [-1.332, 0.62, -15.646], [-9.506, 3.519, -15.672], [-13.681, 2.303, -15.35], [-15.708, 3.506, -14.243], [-12.817, 0.509, -13.973], [-4.818, 3.474, -13.929], [-7.653, 4.803, -13.526], [-8.906, 2.054, -13.738], [-3.599, 0.511, -13.214], [-12.087, 3.366, -13.002], [-6.464, 1.843, -13.11], [-15.859, 0.925, -12.937], [-1.606, 3.674, -12.788], [-10.648, 0.633, -12.754], [-15.073, 3.859, -11.693], [-13.307, 5.76, -11.638], [-9.616, 4.541, -11.382], [-4.619, 3.135, -10.874], [-7.319, 4.707, -10.375], [-11.428, 1.846, -10.383], [-8.327, 1.798, -10.408], [-1.858, 1.429, -10.264], [-14.095, 1.965, -10.27], [-11.636, 5.007, -10.154], [-15.829, 5.657, -10.003], [-4.0, 0.218, -9.97], [-1.995, 2.816, -8.15], [-6.028, 2.618, -8.156], [-10.136, 2.734, -8.059], [-8.001, 4.175, -8.036], [-4.053, 4.29, -8.029], [-0.003, 4.285, -7.986], [-14.078, 2.883, -7.976], [-12.027, 4.201, -7.91], [-14.047, 1.419, -6.02], [-10.033, 1.419, -6.02], [-6.02, 1.419, -6.02], [-2.007, 1.419, -6.02], [-12.04, 0.0, -6.02], [-8.027, 0.0, -6.02], [-4.013, 0.0, -6.02], [0.0, 0.0, -6.02], [-12.04, 4.257, -4.013], [-8.027, 4.257, -4.013], [-4.013, 4.257, -4.013], [0.0, 4.257, -4.013], [-10.033, 2.838, -4.013], [-6.02, 2.838, -4.013], [-2.007, 2.838, -4.013], [-14.047, 2.838, -4.013], [-10.033, 1.419, -2.007], [-6.02, 1.419, -2.007], [-2.007, 1.419, -2.007], [-14.047, 1.419, -2.007], [-8.027, 0.0, -2.007], [-4.013, 0.0, -2.007], [0.0, 0.0, -2.007], [-12.04, 0.0, -2.007], [-8.027, 4.257, 0.0], [-4.013, 4.257, 0.0], [0.0, 4.257, 0.0], [-12.04, 4.257, 0.0], [-6.02, 2.838, 0.0], [-2.007, 2.838, 0.0], [-14.047, 2.838, 0.0], [-10.033, 2.838, 0.0], [-6.02, 1.419, 2.007], [-2.007, 1.419, 2.007], [-14.047, 1.419, 2.007], [-10.033, 1.419, 2.007], [-4.013, 0.0, 2.007], [0.0, 0.0, 2.007], [-12.04, 0.0, 2.007], [-8.027, 0.0, 2.007], [-4.013, 4.257, 4.013], [0.0, 4.257, 4.013], [-12.04, 4.257, 4.013], [-8.027, 4.257, 4.013], [-2.007, 2.838, 4.013], [-14.047, 2.838, 4.013], [-10.033, 2.838, 4.013], [-6.02, 2.838, 4.013], [-2.007, 1.419, 6.02], [-14.047, 1.419, 6.02], [-10.033, 1.419, 6.02], [-6.02, 1.419, 6.02], [0.0, 0.0, 6.02], [-12.04, 0.0, 6.02], [-8.027, 0.0, 6.02], [-4.013, 0.0, 6.02], [-0.029, 4.132, 7.925], [-5.971, 2.916, 7.933], [-3.97, 4.264, 7.989], [-7.991, 4.284, 7.997], [-10.063, 2.939, 7.982], [-14.037, 2.806, 8.095], [-12.077, 4.344, 8.105], [-2.035, 2.712, 8.151], [-7.934, 0.265, 9.807], [-16.008, 5.319, 9.981], [-9.995, 1.542, 9.978], [-4.208, 5.554, 10.074], [-5.906, 1.726, 10.033], [-14.197, 1.29, 10.09], [-1.948, 1.085, 10.176], [-12.045, 0.051, 10.212], [-5.279, 3.783, 11.688], [-7.59, 4.765, 11.886], [-9.166, 2.778, 11.992], [-13.087, 4.196, 11.966], [-1.346, 1.63, 12.562], [-14.776, 1.777, 12.546], [-0.167, 4.392, 12.831], [-4.281, 1.214, 12.997], [-11.338, 2.832, 13.051], [-7.45, 1.334, 13.213], [-10.388, 5.738, 13.462], [-13.638, 5.636, 13.985], [-6.688, 4.128, 14.844], [-13.509, 2.69, 15.286], [-10.63, 3.408, 15.452], [-1.363, 1.313, 15.58], [-8.219, 1.408, 15.663], [-4.074, 2.72, 15.77], [-12.171, 5.408, 15.98], [-4.349, 0.037, 15.994], [-0.153, 4.027, 16.09], [-9.167, 4.976, 16.587], [-14.507, 5.556, 16.744], [-10.482, 1.397, 16.709], [-2.417, 4.222, 16.779], [-6.082, 1.844, 16.824], [-4.674, 3.996, 17.838], [-8.406, 2.71, 17.817], [-12.727, 1.202, 17.935], [-0.614, 5.457, 18.172], [-11.388, 4.016, 18.629], [-7.27, 5.56, 18.83], [-3.522, 1.25, 18.808], [-15.474, 2.615, 18.822], [-10.077, 1.189, 19.087], [-14.344, 5.416, 19.175], [-2.402, 4.056, 19.209], [-6.259, 2.703, 19.173], [-1.684, 2.518, 21.034], [-13.688, 3.924, 21.023], [-5.709, 1.221, 21.134], [-9.676, 5.397, 21.016], [-4.506, 3.932, 21.458], [-0.507, 5.267, 21.425], [-8.531, 2.52, 21.334], [-12.498, 1.021, 21.295], [-3.395, 1.052, 22.05], [-15.375, 2.367, 21.965], [-7.391, 5.306, 22.012], [-11.374, 3.838, 21.89], [-2.661, 5.01, 23.726], [-14.674, 0.7, 23.692], [-6.708, 3.569, 23.686], [-10.685, 2.094, 23.564], [-5.613, 0.676, 24.285], [-1.46, 2.119, 24.22], [-9.545, 4.932, 24.24], [-13.524, 3.48, 24.212], [-4.391, 3.45, 24.601], [-0.29, 4.895, 24.664], [-8.374, 2.034, 24.588], [-12.372, 0.576, 24.575]]}}], "notes_on_the_results": {"notes": ["at hole barriers under 0.02 eV the Fermi level is inside r²SCAN's own valence band, whose holes may hold the barrier up", "in all of its cells the two crystals have mixed, so the interface isn't abrupt: the barrier there is that of the mixed layer found, and not of the contact's own crystal and face, and the interface energy includes the heat of that reaction, as far as this thin cell and short search let it go", "the search could add or remove atoms at the chemical potentials given, as if from a reservoir, and the interface energy includes what that gained; had the two crystals been their only source, with pure elements left over, the same cells would give −0.89 J/m², or less if those elements reacted in turn"]}, "run_times": ["structure search with the learned potential PET-MAD, 6 runs (134 to 197 atoms): 512 to 917 s each on 16 vCPUs (AMD EPYC, Intel Xeon).", "r²SCAN relaxation in our DFT code, 2 runs (134 to 166 atoms): 210 to 438 s each on 16 vCPUs (AMD EPYC).", "r²SCAN single point in our DFT code (134 atoms): 1,298 s on 16 vCPUs (AMD EPYC).", "r²SCAN relaxation in our DFT code, 2 runs (177 to 179 atoms): 178 to 202 s each on 60 vCPUs (AMD EPYC).", "r²SCAN single point in our DFT code, 3 runs (166 to 179 atoms): 105 to 177 s each on 60 vCPUs (AMD EPYC)."]}